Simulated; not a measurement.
{"formula": "Na2S", "space_group": "Fm-3m", "property": "relaxed structure and ground state", "method": {"name": "HSEsol", "program": "dft", "in_general": "The crystal is relaxed with density functional theory in a plane-wave PAW code, using HSEsol, a hybrid of PBEsol with a quarter of exact exchange at short range, with spin. DFT starts from a learned potential's guess (PET-MAD or PET-OMat) where that lies near the starting structure, and from the starting structure too where the guess goes far. A few collinear magnetic orders are tried wherever a moment survives, and the relaxation keeps the starting symmetry unless such an order lowers it. All this is at 0 K, for perfectly ordered crystals, without zero-point energy, spin–orbit coupling, a Hubbard U or long-range dispersion forces. Here r²SCAN relaxes each crystal first and searches its magnetic orders. HSEsol then relaxes it again on a coarser k-mesh, and its energy is corrected to the usual mesh by the change that r²SCAN shows between the two. In HSE06, where we tested it, that leaves an error of about 2 meV per atom in an insulator, and up to 20 in a metal. Where both functionals give a crystal no moments and a gap of over 0.15 eV, and r²SCAN shows that the coarser mesh displaces its structure, that is corrected in the same way.", "caveats": ["HSEsol keeps HSE06's screening length, which HSE06's authors chose partly by its agreement with 13 solids' measured band gaps, and this crystal may have been among them."]}, "values": {"volume_Å3_per_atom": 22.65, "density_g_per_cm3": 1.91, "formation_energy_eV_per_atom": -1.175, "band_gap_eV": 3.47, "least_direct_gap_eV": 3.47, "magnetic_order": "none"}, "structure": {"cell": {"a": 6.477}, "sites": [["Na", "8c", 0.25, 0.25, 0.25], ["S", "4a", 0, 0, 0]], "relaxed_in": "HSEsol", "starting_structure": "a measured one from the Crystallography Open Database", "before_relaxation": {"space_group": "Fm-3m", "cell": {"a": 6.547}, "sites": [["Na", "8c", 0.25, 0.25, 0.25], ["S", "4a", 0, 0, 0]]}}, "measured": ["Measured at an unlisted temperature: a = 6.547 Å (Bonneau et al., Inorganic Chemistry 31, 2127, 1992; COD 4344366). The relaxed volume is 3.2% smaller."], "notes_on_the_results": {"notes": ["Relaxed Na₂S: space group Fm-3m, 3 atoms in the primitive cell, 22.65 Å³ per atom, 1.91 g/cm³", "Neighbours: Na has 4 S at 2.80 Å [NaS₄ tetrahedron]. S has 8 Na at 2.80 Å [SNa₈ cube]. The shortest Na–Na distance is 3.24 Å.", "Formation energy: −1.175 eV per atom, from bcc Na (space group Im-3m) and orthorhombic S₈ (space group Fddd).", "Magnetism: no moments.", "r²SCAN had relaxed the crystal to 22.99 Å³ per atom.", "Band gap (HSEsol): 3.47 eV, direct, at Γ. On this structure r²SCAN's gap is 3.14 eV, and direct."]}, "run_times": {"this_calculation": ["r²SCAN single point, 4 runs (3 atoms): from 2 s (4×4×4 k-mesh) to 3 s (8×8×8 k-mesh) on 4 vCPUs (AMD EPYC), summing to 11 s.", "r²SCAN relaxation (3 atoms, 5×5×5 k-mesh, 3 steps): 3 s on 4 vCPUs (AMD EPYC).", "HSEsol relaxation (3 atoms, 4×4×4 k-mesh, 4 steps): 19 s on 16 vCPUs (Intel Xeon).", "r²SCAN single point with band energies, 2 runs (3 atoms, 5×5×5 k-mesh): 3 s (bands at 47 k-points) and 3 s (bands at 9 k-points) on 4 vCPUs (AMD EPYC).", "HSEsol single point with band energies (3 atoms, 4×4×4 k-mesh, bands at 1 k-point): 13 s on 16 vCPUs (Intel Xeon).", "Together these used 9.9 vCPU-minutes."]}}